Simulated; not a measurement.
{"formula": "Cu2InAlTe4", "space_group": "I-42m", "property": "point defect", "of": {"defect": "Al on In's site"}, "method": {"name": "DD-RSH-CAM supercell at one k-point, with the atoms held where r²SCAN+rVV10 left them after a search in PBEsol, and corrected for its size", "program": "VASP 6.6.1, with our DFT code for the band gap and the permittivities, and pydefect 0.10.1 for the correction"}, "notes": ["Charges from +2 to −2 were calculated, in a supercell of 48 atoms whose images lie 11.4 Å apart. There, at one mean-value k-point, away from Γ, VASP relaxed 14 defect structures with PBEsol, and then, with r²SCAN+rVV10, the best at each charge that the defect held. A relaxation stops, often at its first step in the second functional, once it is predicted to gain under 4 meV more in the first or 8 meV in the second, and that gain is counted. One that runs out of steps may have up to 50 meV left. The size correction (after Kumagai and Oba) uses a static permittivity of 11.5 to 12.0 by axis.", "An electron that might trap itself beside it wasn't sought. Only the nearest neighbours are listed, so longer bonds may be left out.", "The remaining notes are on the crystal's structure and ground state.", "r²SCAN+rVV10 puts Cu's and Ag's filled d levels too high, so such a compound's gap is typically 0.6 to 1.1 eV too narrow, and can close.", "With spin–orbit coupling a gap in r²SCAN+rVV10 is usually too narrow, so it needn't be nearer the real one than the gap without."], "values": {"host_band_gap_eV": 1.48, "stable_charges": [0], "transition_levels": []}, "structure": {"cell": {"a": 6.1, "c": 12.197}, "sites": [["Cu", "4d", 0, 0.5, 0.25], ["In", "2a", 0, 0, 0], ["Al", "2b", 0, 0, 0.5], ["Te", "8i", 0.2372, 0.2372, 0.3638]], "relaxed_in": "r²SCAN+rVV10", "starting_structure": "a calculated one from the Alexandria database"}, "ground_state": {"method": "r²SCAN+rVV10", "program": "our DFT code", "energy_above_hull_meV_per_atom": 3, "magnetic_order": "none"}, "notes_on_the_results": {"notes": ["VASP then ran DD-RSH-CAM on one of the defect's structures and on the perfect cell, with the atoms held. Those are the states that were stable in r²SCAN or might become so, and the hybrid hasn't tested any other charge. The valence-band top is the perfect cell's highest level, moved by r²SCAN's step from its k-point to the true top, and the gap of 1.5 eV is DD-RSH-CAM's by our DFT code. These values leave out spin–orbit coupling, which narrows the ground state's gap by 0.16 eV. DD-RSH-CAM's share of exact exchange falls from 100% at short range to 10% at long range, which is the inverse of the crystal's electronic permittivity, and is half way between at 0.4 Å. In our tests DD-RSH-CAM gives Cu₂O its measured gap, but makes those of CuCl, CuBr and CuI 0.5 to 0.8 eV too wide.", "The defect is neutral at every Fermi level, with no level found in the gap. No positive state was found to be stable in the gap. No negative state was found to be stable in the gap.", "Counting from the valence-band top, the study from r²SCAN+rVV10's energies, in HSE06's gap of 1.2 eV, has no level in the gap.", "At a charge of 0, it has 4 Te at 2.65 Å, where In had 4 Te at 2.81 Å."], "on_the_method": {"known_error": "This sort of defect wasn't checked systematically, but donors' levels deeper than 0.1 eV were 0.4 eV from measured ones on average, and anion vacancies' 0.2 eV."}}, "run_times": {"this_property": ["Our DFT code, r²SCAN DFPT permittivity and Born charges with their ground state (8 atoms, 200 k-points, further k-points of its own for the field's response): 61 s on 16 vCPUs (AMD EPYC).", "Our DFT code, RPA@r²SCAN dielectric matrix at one q-point with its ground state (8 atoms, 4 k-points, 947 empty bands, 150 eV screening cutoff): 28 s on 16 vCPUs (AMD EPYC).", "Our DFT code, DD-RSH-CAM single point (8 atoms, 75 k-points): 55 s on 16 vCPUs (AMD EPYC).", "Our DFT code, DD-RSH-CAM's screened stand-in single point with band energies (8 atoms, 75 k-points, bands at 2 k-points): 86 s on 16 vCPUs (AMD EPYC).", "Our DFT code, r²SCAN single point, 2 runs (8 atoms): 9 s (75 k-points) and 13 s (200 k-points) on 4 vCPUs (AMD EPYC).", "Our DFT code, r²SCAN single point with band energies, 3 runs (8 atoms): from 9 s (5×5×5 k-mesh, bands at 7 k-points) to 28 s (5×5×5 k-mesh, bands at 70 k-points) on 4 vCPUs, summing to 46 s.", "Our DFT code, HSE06 single point with band energies (8 atoms, 75 k-points, bands at 2 k-points): 67 s on 16 vCPUs (AMD EPYC).", "Our DFT code, r²SCAN DFPT Γ-point phonons, permittivity and Born charges with their ground state (8 atoms, 200 k-points, further k-points of its own for the field's response): 75 s on 16 vCPUs (AMD EPYC).", "pydefect, finite-size charge corrections, 11 runs: 2 to 3 s each on 4 vCPUs (AMD EPYC), summing to 29 s.", "Its runs, timed or not, include those on the perfect crystal, and the semilocal search for the defect's structures."]}}